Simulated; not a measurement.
{"formula": "MnMoTeO6", "space_group": "P2_12_12", "property": "effective masses", "method": {"name": "r²SCAN+U+rVV10 without spin–orbit coupling or phonons, as the bare bands' conductivity masses, averaged over each edge's carriers at 300 K", "program": "The DFT code and BoltzTraP2 26.3.1"}, "notes": ["The layers lie in the ab plane.", "A carrier's mass is the harmonic mean over directions.", "The distance to the next band is the least at one k-point, among the states within 0.1 eV of the edge.", "Spin–orbit coupling on its heavy atoms can change the masses markedly.", "The moments are held in their order, which a real crystal may have lost at 300 K. Another order, even of nearly the same energy, can halve or double a heavy mass.", "These masses can depend strongly on the U, and with the same U two codes differed by a quarter in one of our tests. Real carriers in such a crystal may hop as small polarons, which are left out.", "Coordinates of k are in the reciprocal axes of the conventional cell.", "The remaining notes are on the crystal's structure and ground state.", "In our tests on oxides, the gap in r²SCAN with a U missed measured ones by 0.5 eV on average, and was about as often too wide as too narrow.", "r²SCAN+U+rVV10 can choose the wrong magnetic order, or give one to a crystal that really has none."], "caution": "Some of these results are doubtful; see the notes after them.", "values": {"electron_mass_mₑ": 1.6, "electron_masses_by_direction_mₑ": {"along a": 1.0, "along b": 1.3, "along c": 12}, "electron_mass_within_layers_mₑ": 1.1, "electron_density_of_states_mass_mₑ": 2.2, "effective_density_of_conduction_states_at_300_K_per_cm3": 8e+19, "conduction_bottom_at": "zone-boundary point k = (0.5, 0, 0.5)", "distance_to_the_next_conduction_band_of_its_spin_eV": 0.02, "hole_mass_mₑ": 6.5, "hole_masses_by_direction_mₑ": {"along b": 3.4, "along a": 8.1, "along c": 23}, "hole_mass_within_layers_mₑ": 4.8, "hole_density_of_states_mass_mₑ": 8.6, "effective_density_of_valence_states_at_300_K_per_cm3": 6.3e+20, "valence_top_at": "near k = (0.25, 0.08, 0.5)", "distance_to_the_next_valence_band_of_its_spin_eV": 0.02}, "structure": {"cell": {"a": 5.109, "b": 5.279, "c": 8.883}, "sites": [["Mn", "2a", 0, 0, 0.0224], ["Mo", "2b", 0, 0.5, 0.6864], ["Te", "2b", 0, 0.5, 0.2538], ["O", "4c", 0.1612, 0.2941, 0.5699], ["O", "4c", 0.2138, 0.6765, 0.1144], ["O", "4c", 0.25, 0.1867, 0.2092]], "relaxed_in": "r²SCAN+U+rVV10 (U = 1.7 eV on Mn and 2.7 eV on Mo)", "starting_structure": "a calculated one from the Materials Project"}, "ground_state": {"method": "r²SCAN+U+rVV10", "program": "dft", "energy_above_hull_meV_per_atom": 22, "magnetic_order": "antiferromagnetic"}, "notes_on_the_results": {"on_the_method": {"known_error": "We have no test on magnets or on bands as narrow as its holes', whose masses depend strongly on the functional and the U, and whose real carriers often hop as small polarons."}}, "run_times": {"this_property": ["r²SCAN+U+rVV10 single point with band energies, 6 runs (18 atoms, 150 k-points, spin-polarised): from 42 s (bands at 76 k-points) to 2.6 min (bands at 257 k-points) on 16 vCPUs (AMD EPYC), summing to 9.4 min.", "BoltzTraP2, band interpolation and Boltzmann transport (18 atoms, 8 bands, 581 irreducible k-points): 9 s on 4 vCPUs (AMD EPYC).", "Together these used 2.5 vCPU-hours."]}}